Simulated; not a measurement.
{"formula": "Sn3Te2Se", "space_group": "P-3m1", "property": "plasma frequency and Fermi velocity", "method": {"name": "r²SCAN+rVV10", "program": "The DFT code and BoltzTraP2 26.3.1", "known_error": "In our tests on 28 metals, its plasma frequencies missed the measured ones by 13% in the median and were mostly too high, most of all in the magnets Fe and FeSn, at 1.7 and 2.6 times the measured."}, "notes": ["The remaining notes are on the crystal's structure and ground state.", "The ground state's two gaps alone don't show whether spin–orbit coupling has inverted the bands."], "caution": "Some of these results are doubtful; see the notes after them.", "structure": {"cell": {"a": 4.398, "c": 10.709}, "sites": [["Sn", "1a", 0, 0, 0], ["Sn", "2d", "1/3", "2/3", 0.3481], ["Te", "2d", "1/3", "2/3", 0.826], ["Se", "1b", 0, 0, 0.5]], "relaxed_in": "r²SCAN+rVV10", "starting_structure": "a calculated one from the Materials Project"}, "values": {"plasma_frequency_eV": null, "rms_fermi_velocity_1e5_m_per_s": null, "resistivity_times_mean_free_path_1e-16_ohm_m2": null}, "ground_state": {"method": "r²SCAN+rVV10", "program": "dft", "energy_above_hull_meV_per_atom": 19, "magnetic_order": "none"}, "notes_on_the_results": {"notes": ["The sums over the Fermi surface are at 300 K, without spin–orbit coupling. The plasma frequency is Drude's, unscreened. All electrons are taken to have one mean free path λ, which isn't calculated. Correlations that make electrons heavier are left out. The figures below failed a check, so they are only a guide, and aren't given as values.", "The plasma frequency is 0.32 eV in the ab plane and 0.34 along c, with a root mean square of 0.32. The root-mean-square velocity is 4.96 × 10⁵ m/s. On their own k-mesh, these sums have 0.005 states per eV and atom at the Fermi level.", "The resistivity times λ is 2700 × 10⁻¹⁶ Ω m² in the ab plane and 2300 along c, with a harmonic mean of 2500. A product of over 999 isn't given as a value, since it is only rough, and the k-mesh's noise can make it far too low.", "With under 0.02 states per eV and atom at the Fermi level the sums are unsure, since the k-meshes may miss or misjudge such small pockets of carriers. The valence and conduction bands overlap by next to nothing, if at all, so the number of carriers depends strongly on the temperature.", "These figures aren't quite converged: between the two densest k-meshes that were used, the lowest, the middle and the highest plasma frequency differ by 0.01, 0.01 and 0.02 eV, and their root mean square by 3%.", "A check of the slopes at some points suggests that the interpolation makes the plasma frequency about 6% too low.", "The remaining notes are on the crystal's structure and ground state.", "The ground state's bands, in r²SCAN+rVV10, touch or overlap only slightly, and that functional can close a real gap."]}, "run_times": {"this_property": ["r²SCAN+rVV10 single point with band energies, 2 runs (6 atoms, 144 k-points): 12 s (bands at 60 k-points) and 15 s (bands at 119 k-points) on 4 vCPUs (AMD EPYC).", "r²SCAN+rVV10 single point with band energies, 17 runs (6 atoms, 144 k-points): from 9 s (bands at 303 k-points) to 58 s (bands at 2,749 k-points) on 16 vCPUs (AMD EPYC), summing to 7.8 min.", "BoltzTraP2, band interpolation and Boltzmann transport, 5 runs (6 atoms, 4 bands): from 3 s (60 irreducible k-points) to 29 s (2,234 irreducible k-points) on 4 vCPUs (AMD EPYC), summing to 47 s.", "BoltzTraP2, band interpolation and Boltzmann transport, 2 runs (6 atoms, 4 bands): 2.5 min (6,341 irreducible k-points) and 10 min (13,742 irreducible k-points) on 32 vCPUs.", "Together these used 9.1 vCPU-hours."]}}